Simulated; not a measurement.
{"formula": "SrGe2O5", "space_group": "Cmce", "property": "lattice thermal conductivity", "of": {"temperature_K": 600}, "method": {"name": "the phonons' Boltzmann equation with three-phonon, four-phonon and isotope scattering, and wave-like tunnelling between branches, on forces from r²SCAN", "program": "The DFT code, phono3py 4.13 and FourPhonon 1.3, with our own scripts for the force constants", "known_error": "In our test of r²SCAN near 300 K on 7 crystals with such strongly damped phonons, it was typically a factor of 1.4 from the measured value, and mostly too low."}, "notes": ["The crystal is taken as perfectly ordered, and any mixing of its elements on one kind of site, as in a solid solution, would usually lower the conductivity, and greatly if their masses differ widely.", "The conductivity is a mean over directions, for the perfect lattice as it is at 0 K, whether or not that survives to this temperature.", "The force constants were fitted to the forces in 46 randomly displaced supercells, with Born charges found by perturbation theory with r²SCAN.", "The strongest bonds set the cubic forces' share, which says little of a loosely held atom.", "The carriers' medians are weighted by the heat that each mode carries, and that of the free path needn't be the product of the other two. These medians follow whichever modes still carry the heat, so more scattering can raise them.", "The carriers' speed along a direction is only its part that way, and the figures that name no direction are of the mean.", "Branches are counted from the lowest at each wavevector.", "The phonons' mesh has 210 wavevectors, and a listed mode's share of the heat is that of all its equivalent wavevectors together. The modes nearest Γ also stand for the longer waves that the mesh misses, so their shares, and those of the lowest frequencies, depend on the mesh. The four-phonon rates are sampled at random, so the lifetime and share of a mode that is scattered mostly that way can be far off.", "Tunnelling between branches is in the conductivity, and is left out of the shares of the heat and of the medians.", "An element's sites are numbered in the order in which the structure lists them.", "Wavevectors q are in the reciprocal axes of the conventional cell.", "The remaining notes are on the crystal's structure and ground state.", "The gap in r²SCAN is typically 20 to 30% too narrow, by our tests."], "caution": "Some of these results are doubtful; see the notes after them.", "structure": {"cell": {"a": 5.463, "b": 9.726, "c": 13.768}, "sites": [["Sr", "8f", 0, 0.162, 0.0833], ["Ge", "8f", 0, 0.0052, 0.6365], ["Ge", "8f", 0, 0.1735, 0.8214], ["O", "8e", 0.25, 0.2501, 0.25], ["O", "8f", 0, 0.0046, 0.7623], ["O", "8f", 0, 0.1672, 0.4059], ["O", "16g", 0.2419, 0.0935, 0.9126]], "relaxed_in": "r²SCAN", "starting_structure": "a calculated one from the Open Quantum Materials Database"}, "values": {"conductivity_W_per_m_K": 1.8, "conductivity_by_axis_W_per_m_K": {"a": 2.7, "b": 1.7, "c": 1.2}, "isotopically_pure_conductivity_W_per_m_K": 1.9, "conductivity_in_100_nm_grains_W_per_m_K": 1.7, "conductivity_by_axis_within_one_100_nm_grain_W_per_m_K": {"a": 2.5, "b": 1.6, "c": 1.1}, "frequency_below_which_heat_is_carried_in_100_nm_grains_cm-1": {"50%": 111, "90%": 545}, "percent_of_heat_by_the_lowest_three_branches_in_100_nm_grains": 31, "lattice_thermal_diffusivity_mm2_per_s": 0.56, "isochoric_heat_capacity_MJ_per_m3_K": 3.31, "heat_carriers": {"median_free_path_nm": 2.1, "median_speed_km_per_s": 2.6, "median_lifetime_ps": 0.93, "percent_of_heat_capacity_that_carries_half_the_heat": 1.7}, "heat_carriers_along_the_best_direction": {"median_speed_km_per_s": 2.4, "median_lifetime_ps": 0.63, "percent_of_heat_capacity_that_carries_half_the_heat": 1.5}, "heat_carriers_along_the_worst_direction": {"median_speed_km_per_s": 2.1, "median_lifetime_ps": 2.4, "percent_of_heat_capacity_that_carries_half_the_heat": 0.3}, "frequency_below_which_heat_is_carried_cm-1": {"50%": 92, "90%": 515}, "percent_of_heat_by_frequency_cm-1": {"0 to 100": 52, "100 to 200": 16, "200 to 300": 12, "300 to 400": 6, "400 to 500": 3, "500 to 600": 3, "600 to 700": 4, "over 700": 4}, "percent_of_heat_by_branch": {"1": 18, "2": 12, "3": 6, "4": 5, "5": 7, "6": 1, "7 to 96": 51}, "modes_that_carry_the_most_heat": [{"branch": 2, "at": "q = (1/7, 0, 0)", "equivalent_wavevectors": 2, "frequency_cm-1": 35, "speed_km_per_s": 3.9, "lifetime_ps": 9.3, "percent_of_heat": 2.8}, {"branch": 5, "at": "q = (1/7, 0, 1/3)", "equivalent_wavevectors": 4, "frequency_cm-1": 70, "speed_km_per_s": 5.5, "lifetime_ps": 2.6, "percent_of_heat": 2.5}, {"branch": 2, "at": "q = (1/7, 1/5, 1/3)", "equivalent_wavevectors": 8, "frequency_cm-1": 50, "speed_km_per_s": 3.5, "lifetime_ps": 3.9, "percent_of_heat": 2.5}, {"branch": 1, "at": "q = (1/7, 0, 1/3)", "equivalent_wavevectors": 4, "frequency_cm-1": 39, "speed_km_per_s": 3.5, "lifetime_ps": 6.3, "percent_of_heat": 2.4}, {"branch": 1, "at": "q = (0, 1/5, 0)", "equivalent_wavevectors": 2, "frequency_cm-1": 19, "speed_km_per_s": 2.8, "lifetime_ps": 21, "percent_of_heat": 2.2}, {"branch": 1, "at": "q = (1/7, 0, 0)", "equivalent_wavevectors": 2, "frequency_cm-1": 25, "speed_km_per_s": 3.0, "lifetime_ps": 13, "percent_of_heat": 2.2}, {"branch": 4, "at": "q = (1/7, 0, 0)", "equivalent_wavevectors": 2, "frequency_cm-1": 65, "speed_km_per_s": 6.9, "lifetime_ps": 2.4, "percent_of_heat": 2.2}, {"branch": 5, "at": "q = (1/7, 1/5, 0)", "equivalent_wavevectors": 4, "frequency_cm-1": 76, "speed_km_per_s": 6.1, "lifetime_ps": 1.9, "percent_of_heat": 2.1}], "heat_capacity_weighted_anharmonic_linewidth_percent_of_frequency": 5.9, "cubic_forces_at_classical_thermal_displacements_percent_of_harmonic": 19, "four_phonon_percent_of_heat_carrying_phonons_scattering": 24, "tunnelling_percent_of_conductivity": 36}, "ground_state": {"method": "r²SCAN", "program": "dft", "energy_above_hull_meV_per_atom": 19, "magnetic_order": "none"}, "notes_on_the_results": {"notes": ["The conductivity would be 29% higher without four-phonon scattering, and 1% lower in the relaxation-time approximation.", "Our own correction for the longest sound waves, which phono3py's mesh samples poorly, gives 8% of the conductivity.", "The grains' walls are taken to scatter every phonon. The conductivity in grains includes 0.66 W/(m K) of tunnelling, which was calculated again with the walls' scattering added to the modes' widths. The values by axis within one grain include tunnelling.", "Tunnelling isn't calculated again for the mean values without four-phonon scattering and with one isotope of each element, but is held at 0.66 W/(m K).", "By the fitted force constants, the lowest optical mode at Γ is 47 cm⁻¹, moving the atoms mostly along b, with 53% of its kinetic energy on Ge (28% on Ge2 and 25% on Ge1), 26% on O and 21% on Sr; and the lowest mode of the waves that double the cell, at q = (0, 0, 1/2), is 29 cm⁻¹, moving the atoms mostly along b, with 48% of its kinetic energy on Ge (24% on Ge1 and 24% on Ge2), 27% on Sr and 25% on O. Under 40 cm⁻¹ the fit can be off by tens of cm⁻¹, and can hide a weak instability. A mode can be low because its atoms are heavy, so these shares needn't show which atom is held most loosely.", "At 600 K its phonons are strongly damped. Heat then also shifts their frequencies, which is left out, and can change the value by a third or more.", "A separate calculation of its harmonic spectrum, by frozen waves, found no imaginary mode at its own wavevectors.", "The remaining notes are on the crystal's structure and ground state.", "Another structure of this formula, one built by analogy in space group P-1, lies 9 meV per atom below the crystal."]}, "run_times": {"this_property": ["Drawing of randomly displaced supercells: 3 s on 4 vCPUs (Intel Xeon).", "r²SCAN single point, 50 runs: from 7 s (96 atoms, 3 k-points) to 58 s (160 atoms, 2×2×2 k-mesh) on 16 vCPUs (AMD EPYC), summing to 16 min.", "r²SCAN DFPT permittivity and Born charges with their ground state (32 atoms, 50 k-points, further k-points of its own for the field's response): 3.5 min on 4 vCPUs (Intel Xeon 6975P-C).", "phono3py and FourPhonon, phonon Boltzmann transport with three-phonon scattering and randomly sampled four-phonon processes, after a fit of force constants to given forces (32 atoms, 210 three-phonon q-points): 7.0 min on 16 vCPUs (AMD EPYC).", "Together these used 6.4 vCPU-hours."]}}